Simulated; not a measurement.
{"formula": "Li3BiBr6", "space_group": "C2", "property": "effective masses", "method": {"name": "r²SCAN+rVV10 without spin–orbit coupling or phonons, as the bare bands' conductivity masses, averaged over each edge's carriers at 300 K", "program": "The DFT code and BoltzTraP2 26.3.1", "known_error": "Without spin–orbit coupling, masses in compounds of Tl, Pb, Bi, Po or At can be far off, and in our tests on two lead chalcogenides were about four times the measured ones or more."}, "notes": ["A carrier's mass is the harmonic mean over directions.", "The distance to the next band is the least at one k-point, among the states within 0.1 eV of the edge.", "Spin–orbit coupling on its heavy atoms can change the masses markedly.", "Coordinates of k are in the reciprocal axes of the conventional cell.", "The remaining notes are on the crystal's structure and ground state.", "Without spin–orbit coupling, the gap in r²SCAN+rVV10 of a compound of Pb, Bi or Po can be far wider than the real one, as it is in PbTe and Bi₂Te₃.", "With spin–orbit coupling a gap in r²SCAN+rVV10 is usually too narrow, so it needn't be nearer the real one than the gap without."], "structure": {"cell": {"a": 6.862, "b": 11.952, "c": 6.796, "beta": 110.05}, "sites": [["Li", "2a", 0, 0, 0], ["Li", "2a", 0, 0.3388, 0], ["Li", "2b", 0, 0.508, 0.5], ["Bi", "2a", 0, 0.6686, 0], ["Br", "4c", 0.246, 0.498, 0.2563], ["Br", "4c", 0.2392, 0.1628, 0.2496], ["Br", "4c", 0.2406, 0.3456, 0.7597]], "relaxed_in": "r²SCAN+rVV10", "starting_structure": "a calculated one, made by putting other elements into a structure from the Materials Project or the Crystallography Open Database and relaxing it with the learned potential PET-OMat"}, "values": {"electron_mass_mₑ": 1.2, "electron_masses_by_direction_mₑ": {"along b": 0.74, "at 7° from the normal to the bc plane": 0.99, "at 7° from c": 4.8}, "electron_density_of_states_mass_mₑ": 1.7, "effective_density_of_conduction_states_at_300_K_per_cm3": 5.4e+19, "conduction_bottom_at": "zone-boundary point k = (0, 0, 0.5)", "distance_to_the_next_conduction_band_eV": 0.27, "hole_mass_mₑ": 1.5, "hole_masses_by_direction_mₑ": {"at 7° from the normal to the bc plane": 1.0, "at 7° from c": 1.8, "along b": 2.5}, "hole_density_of_states_mass_mₑ": 3.4, "effective_density_of_valence_states_at_300_K_per_cm3": 1.6e+20, "valence_top_at": "near k = (0.22, 0.07, 0.19)", "distance_to_the_next_valence_band_eV": 0.42}, "ground_state": {"method": "r²SCAN+rVV10", "program": "dft", "energy_above_hull_meV_per_atom": 5, "magnetic_order": "none"}, "run_times": {"this_property": ["r²SCAN+rVV10 single point with band energies, 5 runs (10 atoms, 36 k-points): from 13 s (bands at 68 k-points) to 32 s (bands at 265 k-points) on 16 vCPUs (Intel Xeon), summing to 1.8 min.", "r²SCAN+rVV10 single point with band energies (10 atoms, 36 k-points, bands at 1 k-point): 14 s on 4 vCPUs (Intel Xeon).", "BoltzTraP2, band interpolation and Boltzmann transport (10 atoms, 5 bands, 575 irreducible k-points): 5 s on 4 vCPUs (AMD EPYC).", "Together these used 30 vCPU-minutes."]}}